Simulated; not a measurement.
{"formula": "EuScSi2O7", "space_group": "C2", "property": "Bader charges", "method": {"name": "r²SCAN, with Bader's analysis of the density", "program": "our DFT code", "known_error": "In our tests on over 100 crystals, our DFT code's and VASP's mean charges of an element differed by 0.01 e in the median, and by about 0.3 e at most, in perchlorates, where our DFT code's match a calculation with all the electrons."}, "notes": ["Sites are numbered by element in the order of the structure's list, and are given only where an element's atoms differ by 0.05 e or more.", "A Bader charge is not an oxidation state: in a salt it's usually smaller, and in an alloy it also counts how the atoms share the space.", "Our own script averages the atoms' charges, and gives any maximum of the density on a bond between two like atoms of a non-metal or metalloid to those atoms.", "The remaining notes are on the crystal's structure and ground state.", "r²SCAN puts Eu's filled 4f levels too high, which narrows the gap of a compound of divalent Eu or closes it, and its volume can be 5% too small. It also binds trivalent Eu too weakly, by about 0.6 eV for each Eu atom beyond its usual error, in our test against measurement.", "Beside the open 4f shell of trivalent Ce, Eu or Yb, the gap in r²SCAN usually opens at the 4f levels, and was 4 to 8 times too narrow in our tests on five oxides.", "r²SCAN can choose the wrong magnetic order, or give one to a crystal that really has none."], "caution": "The crystal's structure or ground state is in some doubt; see the notes after the results.", "structure": {"cell": {"a": 6.797, "b": 8.773, "c": 4.661, "beta": 101.4}, "sites": [["Eu", "2a", 0, 0, 0], ["Sc", "2a", 0, 0.6098, 0], ["Si", "4c", 0.2166, 0.2927, 0.4148], ["O", "2b", 0, 0.2475, 0.5], ["O", "4c", 0.1209, 0.7967, 0.28], ["O", "4c", 0.2058, 0.4515, 0.2315], ["O", "4c", 0.2394, 0.6503, 0.788]], "relaxed_in": "r²SCAN", "starting_structure": "a calculated one from the Alexandria database"}, "values": {"mean_charges_e": {"Eu": 2.17, "Sc": 2.18, "Si": 3.32, "O": -1.57}, "charges_of_unlike_sites_e": {"O1": -1.7, "O2": -1.54, "O3": -1.57, "O4": -1.54}, "mean_basin_volumes_Å3": {"Eu": 15.5, "Sc": 8.7, "Si": 2.8, "O": 15.2}}, "ground_state": {"method": "r²SCAN", "program": "our DFT code", "energy_above_hull_meV_per_atom": 8, "magnetic_order": "ferromagnetic", "kind_of_order_is_decided_in_this_method": false}, "notes_on_the_results": {"notes": ["The remaining notes are on the crystal's structure and ground state.", "Its Eu has a moment of about 6 μB, which marks it as trivalent, or nearly so. The real trivalent ion has no moment in its ground state, since its orbital moment, which is left out here, cancels its spin. r²SCAN also puts its one empty majority-spin 4f level at or just above the Fermi level, which closes any real gap or makes it far too narrow.", "The magnetic order is undecided, since the lowest states are too close to rank with confidence."]}, "run_times": {"this_property": ["Our DFT code, r²SCAN single point with Bader charges (11 atoms, 288 k-points, spin-polarised): 54 s on 16 vCPUs (Intel Xeon)."]}}